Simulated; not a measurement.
{"formula": "Eu(OH)Br", "space_group": "C2/m", "property": "electric field gradients and quadrupole couplings", "method": {"name": "r²SCAN", "program": "dft", "known_error": "In our tests on 74 crystals, none a known magnet or with a U, 83 quadrupole couplings lay typically 10% from the measured ones, but small ones can be far off, and in four salts with nearly degenerate d orbitals Fe's Mössbauer splittings were mostly 1.6 to 3 times too large."}, "notes": ["The gradients are for atoms at rest. Vzz is the tensor's principal value of largest size. A coupling is the size of eQVzz/h, for the isotope's tabulated quadrupole moment Q (Stone, IAEA, INDC(NDS)-0833, 2021).", "Spin–orbit coupling is left out, which can move the gradients at and beside Eu. In our tests it moved some heavy elements' by next to nothing, and Bi's in Bi₂Se₃ by over half.", "We haven't compared a gradient at Eu with measurement, so the known error doesn't cover it.", "The gradients are those of the magnetic state, whose order, uneven filling of the orbitals or slight distortion can give a site a gradient or an asymmetry that the structure's symmetry forbids. Where it makes a site's atoms differ, the largest is given. An NQR line leaves out the hyperfine field of that order, which would split it.", "Our tests had no ²H. Where water or a CH₃, NH₃ or NH₄ group turns, a measured coupling is an average, and can be far smaller.", "The remaining notes are on the crystal's structure and ground state.", "r²SCAN can make the volume of a compound of divalent Eu 5% too small.", "r²SCAN puts europium's filled 4f states too high, so the real gap may be much wider than r²SCAN's.", "r²SCAN can choose the wrong magnetic order, or give one to a crystal that really has none."], "caution": "The crystal's structure or ground state is in some doubt; see the notes after the results.", "values": {"sites": {"Eu": {"Vzz_1e21_V_per_m2": 13.2, "asymmetry": 0.56, "isotope": "151Eu", "quadrupole_coupling_size_MHz": 288, "highest_NQR_line_MHz": 82.0}, "O": {"Vzz_1e21_V_per_m2": 12.7, "asymmetry": 0.04, "isotope": "17O", "quadrupole_coupling_size_MHz": 7.85, "highest_NQR_line_MHz": 2.35}, "H": {"Vzz_1e21_V_per_m2": 4.46, "asymmetry": 0.0, "isotope": "2H", "quadrupole_coupling_size_MHz": 0.308, "highest_NQR_line_MHz": 0.232}, "Br": {"Vzz_1e21_V_per_m2": 2.53, "asymmetry": 0.09, "Vzz_axis": "along a (towards a neighbouring Eu)", "isotope": "79Br", "quadrupole_coupling_size_MHz": 18.9, "highest_NQR_line_MHz": 9.44}}}, "structure": {"cell": {"a": 11.011, "b": 4.235, "c": 7.213, "beta": 107.3}, "sites": [["Eu", "4i", 0.198, 0, 0.2692], ["O", "4i", 0.3509, 0, 0.5967], ["H", "4i", 0.4413, 0, 0.6154], ["Br", "4i", 0.1062, 0, 0.8151]], "relaxed_in": "r²SCAN", "starting_structure": "a calculated one, made by putting other elements into a structure from the Materials Project or the Crystallography Open Database and relaxing it with the learned potential PET-OMat"}, "ground_state": {"method": "r²SCAN", "program": "dft", "energy_above_hull_meV_per_atom": 0, "magnetic_order": "ferromagnetic"}, "notes_on_the_results": {"notes": ["By Löwdin's projections, Br's p orbital along the axis of Vzz holds 1.79 electrons, and the two across it 1.82 each on average. These counts move charge from anions to cations, so they compare only between sites with like neighbours, and to about 0.03 electron. In our tests an imbalance of under 0.2 electron followed the gradient poorly.", "The remaining notes are on the crystal's structure and ground state.", "Going by its formulas, the lowest mixture of competing phases holds more trivalent Eu than the crystal does. r²SCAN binds that ion too weakly, and so puts the crystal too low against that mixture."]}, "run_times": {"this_property": ["r²SCAN single point with electric field gradients (8 atoms, 288 k-points, spin-polarised): 17 s on 16 vCPUs (Intel Xeon).", "r²SCAN single point (8 atoms, 288 k-points, spin-polarised): 24 s on 16 vCPUs (Intel Xeon).", "Together these used 11 vCPU-minutes."]}}